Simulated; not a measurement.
{"formula": "AlF3", "space_group": "Cmcm", "property": "point defect", "of": {"defect": "O on F's site", "site": ["F", "4c", 0, 0.0274, 0.25]}, "method": {"name": "HSE06 supercell at one k-point, with the atoms held where r²SCAN left them after a search in PBEsol, and corrected for its size", "program": "VASP 6.6.1, with our DFT code for the band gap and the permittivities, and pydefect 0.10.1 for the correction", "known_error": "Only two deep acceptors' levels were checked, which were 0.06 and 0.13 eV deeper than measured."}, "notes": ["Each charge's spin was chosen in PBEsol, at a k-point that splits degenerate levels, so a higher one may be the true one. Only the nearest neighbours are listed, so longer bonds may be left out.", "The remaining notes are on the crystal's structure and ground state.", "A real form can lie above another if it is made at high pressure or temperature. DFT can also misrank two forms, as r²SCAN puts rutile above anatase, and hcp Co above bcc.", "The gap of a halide in r²SCAN is typically 25 to 35% too narrow, by our tests."], "caution": "Some of these results are doubtful; see the notes after them.", "structure": {"cell": {"a": 6.927, "b": 11.936, "c": 7.083}, "sites": [["Al", "4a", 0, 0, 0], ["Al", "8d", 0.25, 0.25, 0], ["F", "4c", 0, 0.0274, 0.25], ["F", "8f", 0, 0.2861, 0.0355], ["F", "8g", 0.2223, 0.7269, 0.25], ["F", "16h", 0.1841, 0.1051, 0.5313]], "relaxed_in": "r²SCAN", "starting_structure": "a measured one from the Crystallography Open Database"}, "values": {"host_band_gap_eV": 10.26, "stable_charges": [1, 0, -1], "transition_levels": [{"charges": "+1/0", "above_valence_band_eV": 1.65, "below_conduction_band_eV": 8.61}, {"charges": "0/-1", "above_valence_band_eV": 5.09, "below_conduction_band_eV": 5.17}]}, "ground_state": {"method": "r²SCAN", "program": "our DFT code", "energy_above_hull_meV_per_atom": 8, "magnetic_order": "none"}, "notes_on_the_results": {"notes": ["Charges from +1 to −1 were calculated, in a supercell of 72 atoms whose images lie 9.9 Å apart. There, at one mean-value k-point, away from Γ, VASP relaxed ten defect structures with PBEsol, and then, with r²SCAN, the best at each charge that the defect held. A relaxation stops, often at its first step in the second functional, once it is predicted to gain under 4 meV more in the first or 8 meV in the second, and that gain is counted. One that runs out of steps may have up to 50 meV left. The size correction (after Kumagai and Oba) uses a static permittivity of 4.1 to 4.3 by axis. Of three sites it is on the one that is lowest at a charge of −1, by 0.07 and 0.08 eV in PBEsol. Its other charges were started only there, and on another site its levels may differ. Of the four sites that F has, only three were calculated.", "VASP then ran HSE06 on three of the defect's structures and on the perfect cell, with the atoms held. Those are the states that were stable in r²SCAN or might become so, and the hybrid hasn't tested any other charge. The valence-band top is the perfect cell's highest level, moved by r²SCAN's step from its k-point to the true top, and the gap of 10.3 eV is HSE06's by our DFT code.", "As the Fermi level rises through the gap, the defect's charge goes from +1 to 0, then −1. (+1/0) lies 1.65 eV above the valence-band top and 8.61 eV below the conduction-band bottom. (0/−1) lies 5.09 eV above the valence-band top and 5.17 eV below the conduction-band bottom.", "Counting from the valence-band top, the study from r²SCAN's energies, in the same gap, has (+1/0) at 1.77 eV; (0/−1) at 5.11 eV.", "At a charge of −1, it has 2 Al at 1.69 Å, where F had 2 Al at 1.80 Å. At a charge of 0, with one unpaired electron and 92% of the atoms' spin on one O, it has 2 Al at 1.84 Å, where F had 2 Al at 1.80 Å. At a charge of +1, with two unpaired electrons and 86% of the atoms' spin on one O, it has 2 Al at 1.99 Å and 2 F at 2.43 Å, where F had 2 Al at 1.80 Å and 2 F at 2.55 Å.", "In the study in r²SCAN, the last hole at a charge of +1 is bound hardly more deeply, if at all, than one that traps itself in the perfect crystal, which gains 1.66 eV with its self-interaction avoided. So it may belong or pass to the host, and that charge may not be stable. HSE06 often makes so wide a gap too narrow, by a few tenths of an eV or, in the widest, by over 2 eV, so levels may lie further from one edge or both than is given, and one just inside the true gap may be missed.", "The remaining notes are on the crystal's structure and ground state.", "The crystal lies 8 meV per atom above another structure of this formula, a measured one (COD 1000467) in space group R-3c."]}, "run_times": {"this_property": ["Our DFT code, r²SCAN single point (24 atoms, 36 k-points): 9 s on 4 vCPUs (AMD EPYC).", "Our DFT code, HSE06 single point with band energies (24 atoms, 3×3×3 k-mesh, bands at 1 k-point): 30 s on 16 vCPUs (AMD EPYC).", "Our DFT code, r²SCAN single point with band energies (24 atoms, 84 k-points, bands at 4 k-points): 16 s on 4 vCPUs (AMD EPYC).", "Our DFT code, r²SCAN DFPT Γ-point phonons, permittivity and Born charges with their ground state (24 atoms, 36 k-points, further k-points of its own for the field's response): 34 s on 16 vCPUs (AMD EPYC).", "pydefect, finite-size charge corrections, 11 runs: 2 to 4 s each on 4 vCPUs (AMD EPYC), summing to 28 s.", "Its runs, timed or not, include those on the perfect crystal, and the semilocal search for the defect's structures."]}}